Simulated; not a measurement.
{"formula": "Sc4Ir2PdGa", "space_group": "R-3m", "property": "orbital make-up of the electronic states", "method": {"name": "r²SCAN, with Löwdin's projections of the states", "program": "our DFT code", "known_error": "In our tests on 61 crystals, our DFT code and VASP agreed within 0.05 eV on a centre and 1 point on a share nine times in ten, but another choice of orbitals often changes a share by 10 to 60% of itself, and typically moves a centre by 0.1 eV, or by 0.3 for an early metal's d and 0.7 for a metal's p."}, "notes": ["Our DFT code projects the states on free atoms' orbitals, made orthogonal by Löwdin's method, and our own script averages over energy, so counts and shares are approximate.", "A shell's centre is the mean energy of the middle 80% of its filled states, over all its element's atoms, and its marks are the means around their 10% and 90% points. Its count includes its share of the bonds, so a formally empty shell has one too.", "Energies are from the Fermi level, and states are counted down to −12 eV, or −17 for Sc 3d, Ga 4s and Ga 4p. A shell may have gaps between its marks, so its centre is a mean and needn't be a level. Weight in a distant band can pull a mark far out, and the centre too.", "Densities of states are of both spins, and are converged to about 5%, except beside narrow peaks and in dips. Those at the Fermi level are averaged over about 0.1 eV, so beside a steep edge they take in its tail.", "The rest of the states lies in shells that aren't named, such as most elements' outer s, or in no orbital, as between the atoms. Most metals' empty p shells aren't projected on, so their neighbours' counts and shares take in part of that weight.", "The d shell of Sc is wide enough to take in part of the neighbours' states, so its weight in the filled states and at the Fermi level can be too high.", "These states are calculated without spin–orbit coupling, which would split Ir 5d."], "structure": {"cell": {"a": 4.61, "c": 22.676}, "sites": [["Sc", "6c", 0, 0, 0.1234], ["Sc", "6c", 0, 0, 0.3737], ["Ir", "6c", 0, 0, 0.249], ["Pd", "3a", 0, 0, 0], ["Ga", "3b", 0, 0, 0.5]], "relaxed_in": "r²SCAN", "starting_structure": "a calculated one from the Alexandria database"}, "values": {"filled_shells": {"Sc 3d": {"electrons_per_atom": 1.8, "centre_eV": -2.64, "lower_mark_eV": -4.8, "upper_mark_eV": -0.5}, "Ir 5d": {"electrons_per_atom": 8.1, "centre_eV": -2.91, "lower_mark_eV": -4.1, "upper_mark_eV": -1.8}, "Pd 4d": {"electrons_per_atom": 9.3, "centre_eV": -3.75, "lower_mark_eV": -4.6, "upper_mark_eV": -2.3}, "Ga 4s": {"electrons_per_atom": 1.3, "centre_eV": -6.87, "lower_mark_eV": -8.2, "upper_mark_eV": -2.4}, "Ga 4p": {"electrons_per_atom": 2.6, "centre_eV": -2.77, "lower_mark_eV": -5.2, "upper_mark_eV": -0.5}}, "states_at_the_fermi_level_per_eV_per_atom": 0.52, "mean_states_per_eV_per_atom_in_ranges_from_the_fermi_level": {"−1.5 to 0 eV": 0.43, "−0.3 to 0 eV": 0.54, "0 to 0.3 eV": 0.46, "0 to 1.5 eV": 0.74}, "shares_at_the_fermi_level_percent": {"Sc 3d": 40, "Ir 5d": 21, "Ga 4p": 11, "Pd 4d": 9, "Ga 4s": 2, "the rest": 17}, "states_at_the_fermi_level_per_eV_per_atom_of_its_element": {"Sc 3d": 0.42, "Ir 5d": 0.43, "Pd 4d": 0.39, "Ga 4s": 0.086, "Ga 4p": 0.45}}, "ground_state": {"method": "r²SCAN", "program": "our DFT code", "energy_above_hull_meV_per_atom": 27, "magnetic_order": "none"}, "notes_on_the_results": {"notes": ["Within 1.5 eV of the Fermi level the density of states, per eV and atom and averaged over about 0.1 eV, is highest (1.55) at the upper end of that range. Within 1.5 eV of the Fermi level it is lowest (0.21) at −1.35 eV."]}, "run_times": {"this_property": ["Our DFT code, r²SCAN single point with density of states (8 atoms, 9×9×9 k-mesh, 17×17×17 k-mesh for the density of states): 25 s on 16 vCPUs (AMD EPYC)."]}}